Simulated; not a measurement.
{"formula": "ZrRhPdCu", "space_group": "F-43m", "property": "orbital make-up of the electronic states", "method": {"name": "r²SCAN, with Löwdin's projections of the states", "program": "our DFT code", "known_error": "In our tests on 61 crystals, our DFT code and VASP agreed within 0.05 eV on a centre and 1 point on a share nine times in ten, but another choice of orbitals often changes a share by 10 to 60% of itself, and typically moves a centre by 0.1 eV, or by 0.3 for an early metal's d and 0.7 for a metal's p."}, "notes": ["Our DFT code projects the states on free atoms' orbitals, made orthogonal by Löwdin's method, and our own script averages over energy, so counts and shares are approximate.", "A shell's centre is the mean energy of the middle 80% of its filled states, over all its element's atoms, and its marks are the means around their 10% and 90% points. Its count includes its share of the bonds, so a formally empty shell has one too.", "Energies are from the Fermi level, and states are counted down to −12 eV, or −17 for Zr 4d. A shell may have gaps between its marks, so its centre is a mean and needn't be a level. Weight in a distant band can pull a mark far out, and the centre too.", "Densities of states are of both spins, and are converged to about 5%, except beside narrow peaks and in dips. Those at the Fermi level are averaged over about 0.1 eV, so beside a steep edge they take in its tail.", "The rest of the states lies in shells that aren't named, such as most elements' outer s, or in no orbital, as between the atoms. Most metals' empty p shells aren't projected on, so their neighbours' counts and shares take in part of that weight."], "structure": {"cell": {"a": 6.261}, "sites": [["Zr", "4a", 0, 0, 0], ["Rh", "4c", 0.25, 0.25, 0.25], ["Pd", "4d", 0.75, 0.75, 0.75], ["Cu", "4b", 0.5, 0.5, 0.5]], "relaxed_in": "r²SCAN", "starting_structure": "a calculated one from the Alexandria database"}, "values": {"filled_shells": {"Zr 4d": {"electrons_per_atom": 2.9, "centre_eV": -3.33, "lower_mark_eV": -5.4, "upper_mark_eV": -0.7}, "Rh 4d": {"electrons_per_atom": 8.4, "centre_eV": -2.83, "lower_mark_eV": -4.8, "upper_mark_eV": -1.4}, "Pd 4d": {"electrons_per_atom": 9.2, "centre_eV": -4.07, "lower_mark_eV": -5.3, "upper_mark_eV": -2.1}, "Cu 3d": {"electrons_per_atom": 9.7, "centre_eV": -2.66, "lower_mark_eV": -4.2, "upper_mark_eV": -1.6}}, "states_at_the_fermi_level_per_eV_per_atom": 0.44, "mean_states_per_eV_per_atom_in_ranges_from_the_fermi_level": {"−1.5 to 0 eV": 0.57, "−0.3 to 0 eV": 0.22, "0 to 0.3 eV": 0.72, "0 to 1.5 eV": 0.66}, "shares_at_the_fermi_level_percent": {"Zr 4d": 39, "Rh 4d": 18, "Pd 4d": 10, "Cu 3d": 5, "the rest": 27}, "states_at_the_fermi_level_per_eV_per_atom_of_its_element": {"Zr 4d": 0.69, "Rh 4d": 0.32, "Pd 4d": 0.18, "Cu 3d": 0.085}}, "ground_state": {"method": "r²SCAN", "program": "our DFT code", "energy_above_hull_meV_per_atom": 94, "magnetic_order": "none"}, "notes_on_the_results": {"notes": ["Within 1.5 eV of the Fermi level the density of states, per eV and atom and averaged over about 0.1 eV, is highest (2.39) at the lower end of that range. Within 1.5 eV of the Fermi level it is lowest (0.16) at −0.25 eV."]}, "run_times": {"this_property": ["Our DFT code, r²SCAN single point with density of states (4 atoms, 10×10×10 k-mesh, 18×18×18 k-mesh for the density of states): 41 s on 4 vCPUs (Intel Xeon)."]}}